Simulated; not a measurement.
{"formula": "SrPbO3", "space_group": "Pnma", "property": "relaxed structure and ground state", "method": {"name": "r²SCANh", "program": "dft", "in_general": "The crystal is relaxed with density functional theory in a plane-wave PAW code, using r²SCANh, a hybrid of r²SCAN with a tenth of exact exchange, with spin. DFT starts from a learned potential's guess (PET-MAD or PET-OMat) where that lies near the starting structure, and from the starting structure too where the guess goes far. A few collinear magnetic orders are tried wherever a moment survives, and the relaxation keeps the starting symmetry unless such an order lowers it. All this is at 0 K, for perfectly ordered crystals, without zero-point energy, spin–orbit coupling, a Hubbard U or long-range dispersion forces. Here r²SCAN relaxes each crystal first and searches its magnetic orders. r²SCANh then relaxes it again on a coarser k-mesh, and its energy is corrected to the usual mesh by the change that r²SCAN shows between the two. That leaves an error of about 2 meV per atom in an insulator, and up to 20 in a metal. Where both functionals give a crystal no moments and a gap of over 0.15 eV, and r²SCAN shows that the coarser mesh displaces its structure, that is corrected in the same way."}, "values": {"volume_Å3_per_atom": 14.56, "density_g_per_cm3": 7.82, "formation_energy_eV_per_atom": -1.91, "band_gap_eV": 1.47, "least_direct_gap_eV": 1.47, "magnetic_order": "none"}, "structure": {"cell": {"a": 5.978, "b": 8.319, "c": 5.853}, "sites": [["Sr", "4c", 0.0474, 0.25, 0.4881], ["Pb", "4a", 0, 0, 0], ["O", "4c", 0.4657, 0.25, 0.5943], ["O", "8d", 0.2053, 0.5497, 0.7025]], "relaxed_in": "r²SCANh", "starting_structure": "a measured one from the Crystallography Open Database", "before_relaxation": {"space_group": "Pnma", "cell": {"a": 5.964, "b": 8.32, "c": 5.86}, "sites": [["Sr", "4c", 0.0453, 0.25, 0.4879], ["Pb", "4a", 0, 0, 0], ["O", "4c", 0.4654, 0.25, 0.6129], ["O", "8d", 0.204, 0.553, 0.7046]]}}, "measured": ["Measured at an unlisted temperature: a = 5.964 Å, b = 8.320 Å and c = 5.860 Å (Zeitschrift für Naturforschung B 30, 277, 1975; COD 2002889). The relaxed volume is 0.1% larger. In the measured cell, the relaxed fractional coordinates put every atom within 0.11 Å of its measured place."], "notes_on_the_results": {"notes": ["Relaxed SrPbO₃: space group Pnma, 20 atoms in the primitive cell, 14.56 Å³ per atom, 7.82 g/cm³", "Neighbours: Sr has 8 O at 2.49 to 2.95 Å [2 more O at 3.44 to 3.53 Å]. Pb has 6 O (4 at 2.16 and 2 at 2.17 Å) [PbO₆ octahedron]. O1 has 2 Pb at 2.16 Å (148° apart) and 2 Sr at 2.49 and 2.58 Å. O2 has 2 Pb at 2.16 and 2.17 Å (150° apart) and 3 Sr (1 at 2.51, 1 at 2.79 and 1 at 2.95 Å). The shortest Sr–Pb distance is 3.41 Å.", "Formation energy: −1.910 eV per atom, from fcc Sr (space group Fm-3m, ferromagnetic in the lowest state that our search found in r²SCANh, unlike the real metal; the moments lower it by about 15 meV per atom), fcc Pb (space group Fm-3m) and O₂ molecules.", "Magnetism: no moments.", "r²SCAN had relaxed the crystal to 14.76 Å³ per atom.", "Band gap (r²SCANh): 1.47 eV, direct, at Γ. On this structure r²SCAN's gap is 1.02 eV, and direct."]}, "run_times": {"this_calculation": ["r²SCAN single point, 3 runs (20 atoms): from 9 s (24 k-points) to 21 s (144 k-points) on 4 vCPUs (Intel Xeon), summing to 49 s.", "r²SCAN single point (20 atoms, 192 k-points): 15 s on 16 vCPUs (AMD EPYC).", "r²SCAN relaxation (20 atoms, 36 k-points, 5 steps): 5 s on 16 vCPUs (AMD EPYC).", "r²SCANh relaxation (20 atoms, 24 k-points, 5 steps): 72 s on 16 vCPUs (Intel Xeon).", "r²SCAN single point with band energies (20 atoms, 36 k-points, bands at 72 k-points): 8 s on 16 vCPUs (AMD EPYC).", "r²SCAN single point with band energies (20 atoms, 36 k-points, bands at 18 k-points): 12 s on 4 vCPUs (Intel Xeon).", "r²SCANh single point with band energies (20 atoms, 64 k-points, bands at 2 k-points): 49 s on 16 vCPUs (AMD EPYC).", "Together these used 44 vCPU-minutes."]}}